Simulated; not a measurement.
{"formula": "Sc6AlTe2", "space_group": "P-62m", "property": "magnetic ground state among collinear orders", "method": {"name": "r²SCAN", "program": "dft", "known_error": "On metals with no moment on V to Ni or in an f shell in our tests, it told rightly whether a magnet has a net moment or is an antiferromagnet in 4 of 7, gave moments to 7 of 18 that have no magnetic order, and made weak magnets' moments several times too large. Its competing phases and elements may have used any of our builds. Put on one zero, their energies agreed within 0.13 meV per atom in nine of ten, but about one magnetic run in fifty ended in another state."}, "notes": ["The moments are spins alone, and a site's is that within a sphere whose radius is about 0.4 of its atom's shortest bond.", "A label such as Sc1 counts that element's sites, in the structure's order.", "The values with spin–orbit coupling rest on a further run, with no atom moved and the spins started along c. All the others leave it out.", "The polarisation is averaged over about 0.1 eV."], "caution": "Some of these results are doubtful; see the notes after them.", "values": {"magnetic_order": "ferromagnetic", "kind_of_order_is_decided_in_this_method": false, "net_moment_μB_per_formula_unit": 1.54, "magnetisation_T": 0.087, "site_moments_μB": {"Sc1": 0.13, "Sc2": 0.15}, "spin_polarisation_at_fermi_level_percent": 3, "with_spin_orbit": {"net_spin_moment_μB_per_formula_unit": 1.38}, "without_it_on_the_same_k_points": {"net_spin_moment_μB_per_formula_unit": 1.38}, "list_of_orders": [{"order": "parallel spins", "energy_meV_per_magnetic_atom": 0}, {"order": "spins opposed in 2/3 of the Sc1–Sc2 pairs at 3.43 Å, 2/3 at 5.69 Å and 2/3 of the Sc1–Sc1 pairs at 5.74 Å (0.2 μB on only 1/6 of the Sc)", "energy_meV_per_magnetic_atom": 3.1}, {"order": "no moments", "energy_meV_per_magnetic_atom": 6.9}]}, "structure": {"cell": {"a": 7.681, "c": 4.033}, "sites": [["Sc", "3f", 0.3946, 0, 0], ["Sc", "3g", 0.7551, 0, 0.5], ["Al", "1a", 0, 0, 0], ["Te", "2d", "1/3", "2/3", 0.5]], "relaxed_in": "r²SCAN", "starting_structure": "a calculated one from the Alexandria database"}, "ground_state": {"method": "r²SCAN", "program": "dft", "energy_above_hull_meV_per_atom": 20}, "notes_on_the_results": {"notes": ["By their coarse meshes of k-points, the list's energies can be several meV off.", "The magnetic order is undecided, since the lowest states are too close to rank with confidence. One of them has opposed spins and no net moment, and the values are for another. DFT often gives a metal weak moments that the real one lacks, so this one's may not be real.", "No state is clearly lower than this one, of those found from seven collinear starts. The list's distances and energies, per Sc, are from rougher runs with fewer k-points, on the structure relaxed from parallel spins. With the full k-points, and relaxed only where that promised a gain, the best other state lies 2.7 meV per Sc higher. One rougher run, whose opposed spins are slight within the atomic spheres, ended 2.9 meV per Sc above parallel spins, and isn't counted among the other states."]}}